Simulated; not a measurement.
{"material": "amorphous Si₇₀Al₃₀ oxynitride with 67% N", "nominal_atomic_percent": {"Al": 12.57, "N": 38.92, "O": 19.17, "Si": 29.34}, "how_its_cells_were_made": "The learned potential PET-MAD-S 1.6 cooled 6 melts of about 99 atoms (starting temperature 3700 to 4300 K) at 81 to 94 K/ps, with its pressure corrected to DFT's, to 45% of their starting temperature, and then to 300 K in a few ps. VASP, in r²SCAN+rVV10 without spin, then relaxed each glass's atoms and volume at 0 K. Springs kept the hot anions from pairing. So fast a quench leaves more disorder than a real glass has, and the composition may really crystallise or unmix.", "cell": "Number 4 of 6. One cell's values scatter about the glass's.", "atoms_in_the_cell": {"Al": 13, "N": 39, "O": 19, "Si": 29}, "structure": {"method": "A learned potential's quench, last relaxed in r²SCAN+rVV10 by our DFT code.", "cubic_cell_side_angstrom": 10.403, "positions_angstrom": {"Al": [[5.39, 0.38, 3.91], [2.2, 10.27, 9.71], [2.56, 9.24, 4.33], [2.52, 4.02, 1.84], [9.98, 4.96, 2.88], [0.11, 5.56, 8.99], [4.67, 7.76, 3.48], [9.77, 2.77, 5.36], [3.3, 2.85, 4.71], [6.98, 3.33, 9.58], [7.0, 8.66, 1.64], [8.16, 0.24, 5.55], [8.25, 4.99, 6.17]], "N": [[9.52, 6.98, 9.73], [4.54, 0.68, 7.54], [2.83, 7.82, 3.31], [3.1, 3.18, 7.87], [0.17, 4.11, 4.4], [4.32, 9.62, 4.9], [5.97, 5.39, 1.45], [3.99, 1.75, 10.26], [3.25, 4.35, 0.15], [7.07, 5.19, 9.14], [5.05, 0.69, 2.12], [6.9, 1.03, 4.54], [8.73, 6.42, 5.13], [6.75, 2.73, 0.89], [7.59, 0.01, 1.7], [6.37, 0.53, 9.78], [8.25, 2.24, 8.75], [1.12, 8.92, 9.03], [10.27, 9.38, 1.67], [0.18, 6.67, 2.56], [5.02, 2.7, 5.52], [1.58, 0.21, 3.59], [4.35, 6.91, 9.82], [10.09, 1.51, 1.37], [8.08, 3.25, 5.69], [5.44, 3.31, 8.45], [3.13, 8.34, 7.28], [7.74, 10.25, 7.33], [1.91, 5.73, 8.5], [9.81, 0.96, 5.26], [8.1, 7.89, 2.87], [2.11, 1.76, 5.75], [5.31, 8.12, 1.86], [5.51, 8.49, 7.42], [9.01, 10.0, 9.77], [4.38, 5.75, 7.59], [3.17, 2.6, 2.75], [2.74, 4.47, 5.65], [10.14, 3.86, 9.8]], "O": [[1.66, 1.07, 8.56], [3.82, 9.64, 9.67], [2.21, 0.44, 1.08], [7.82, 7.47, 7.89], [0.74, 3.98, 1.75], [0.05, 7.87, 6.95], [1.15, 6.5, 5.26], [7.56, 8.75, 5.46], [2.34, 5.29, 3.14], [9.4, 4.84, 7.63], [6.97, 7.58, 0.05], [0.23, 2.77, 7.23], [10.19, 8.55, 4.36], [6.54, 3.62, 3.49], [2.11, 6.59, 0.82], [8.71, 4.12, 1.88], [5.95, 7.02, 4.41], [6.6, 5.27, 6.49], [1.56, 9.61, 5.95]], "Si": [[10.15, 7.3, 5.43], [1.88, 6.78, 2.43], [3.89, 3.23, 9.49], [9.51, 3.27, 8.35], [4.77, 0.45, 9.28], [6.71, 2.7, 4.84], [3.64, 1.44, 1.59], [6.41, 1.07, 1.09], [2.93, 5.93, 9.97], [1.0, 0.61, 5.13], [5.51, 6.83, 0.77], [1.77, 2.12, 7.37], [9.95, 3.21, 0.96], [7.15, 8.7, 7.11], [4.34, 9.52, 6.66], [5.9, 4.99, 7.87], [4.68, 2.34, 7.12], [9.76, 8.12, 2.81], [9.1, 0.12, 1.02], [1.53, 5.04, 4.7], [1.46, 8.62, 7.37], [4.35, 7.41, 8.14], [6.79, 4.07, 1.96], [7.5, 7.41, 4.39], [2.93, 4.92, 7.28], [7.84, 6.7, 9.34], [7.85, 0.57, 8.83], [10.0, 8.61, 9.63], [0.89, 0.37, 2.1]]}}, "density": {"method": "The volume that VASP's r²SCAN+rVV10 gave after the learned potential's quench.", "known_error": "It was 4% from the measured density (root mean square) in 45 oxide glasses and dense films.", "g_per_cm3": 2.97}, "thermal_conductivity": {"method": "Calculated by the harmonic theory of Allen and Feldman, in r²SCAN+rVV10 without spin, by our plane-wave PAW DFT code. That relaxed the cell's atoms again at its volume, to 0.003 eV/Å, and found its force constants by perturbation theory, at 500 eV and Γ. They were interpolated to 4×4×4 wavevectors, with the long-ranged forces of the Born charges. A mode's diffusivity sums its couplings to the others by the heat flux, and we gave that sum's delta function a Gaussian's standard deviation of 1.7 meV, which is four spacings of the lower half of the modes. The modes have Bose–Einstein statistics, and the structure is frozen at every temperature. Anharmonicity, the long free paths of sound waves, any electrons' heat and a film's interfaces are left out.", "known_error": "It usually reads low, and it failed its check on films. For about 55 bulk oxide glasses at room temperature, it gave a median 0.8 of the measured value, and 0.65 to 1.1 for eight in ten. About a quarter of those were measured as diffusivities, which we multiplied by our own heat capacities. For 19 oxide and nitride films the median was 0.8 too, but that range was 0.5 to 1.6, and it predicted the changes between one laboratory's films no better than assuming none. In–Zn and In–Ga–Zn oxides read 0.45 to 0.75, and no oxide of Hf or Zr could be checked. Other temperatures are nearly unchecked, and the cold values can be much lower still, as Si₃N₄'s was at 100 K.", "cautions": ["Some of these results are doubtful; see the notes after them."], "at_300_k_w_per_m_k": 1.39, "along_x_y_and_z_at_300_k_w_per_m_k": [1.47, 1.31, 1.39], "by_temperature_w_per_m_k": {"100 K": 0.523, "150 K": 0.841, "200 K": 1.08, "250 K": 1.26, "300 K": 1.39, "400 K": 1.57, "500 K": 1.67, "600 K": 1.74}, "notes_on_the_results": {"cautions": ["In this cell, halving or doubling the Gaussian changes the value at 100 K by 14%."]}}, "dielectric_response": {"method": "Perturbation theory in r²SCAN+rVV10 by our DFT code, on a shifted 2×2×2 mesh, with the ions' part from the harmonic modes at Γ. One soft mode can dominate that part in a cell.", "known_error": "These weren't themselves checked against measurements. In 356 oxide cells both constants were a median 2% above those of a method in VASP, whose static constant erred by about 25% against measured oxides. That one was 1.6 to 1.8 times too high for five of nine films with much La or Zr, and only 0.4 to 0.6 of the four highest measured constants, those of Nb₂O₅, SrTa₂O₆, LaLuO₃ and a bismuth borate.", "electronic_dielectric_constant": 3.65, "static_dielectric_constant": 9.89, "mean_born_charges_e": {"Al": 2.77, "N": -2.36, "O": -2.03, "Si": 3.25}}, "run_times": ["r²SCAN+rVV10 relaxation, perturbation theory with a field and Allen–Feldman sums in our DFT code (100 atoms): 338 s on 16 vCPUs (AMD EPYC)."]}